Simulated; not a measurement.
{"formula": "NH4FeMo2O8", "space_group": "Pnma", "property": "altermagnetism and spin splitting", "method": {"name": "r²SCAN+U (U = 2.5 eV on Fe and 2.7 eV on Mo)", "program": "dft", "known_error": "Its classing of a given order agreed with a second analysis for all 137 antiferromagnets in our tests, so it is as sure as the calculated order and structure."}, "notes": ["These values belong to the calculated collinear order, which may well not be the real one, and another order would have others.", "In the calculated order, spins are opposed in all of the Fe–Fe pairs at 5.56 Å and in none at 5.67 Å. The real crystal's pattern can be another.", "The remaining notes are on the crystal's structure and ground state.", "In our tests on oxides, the gap in r²SCAN with a U missed measured ones by 0.5 eV on average, and was about as often too wide as too narrow.", "r²SCAN+U can choose the wrong magnetic order, or give one to a crystal that really has none."], "values": {"is_altermagnet": false, "largest_spin_moment_within_a_sphere_μB": 4.03, "best_other_order_less_best_altermagnet_meV_per_magnetic_atom": -1.0}, "structure": {"cell": {"a": 14.794, "b": 5.671, "c": 8.77}, "sites": [["N", "4c", 0.1178, 0.25, 0.0388], ["H", "4c", 0.0717, 0.25, 0.1263], ["H", "4c", 0.1815, 0.25, 0.085], ["H", "8d", 0.109, 0.1027, 0.9727], ["Fe", "4c", 0.3835, 0.25, 0.1893], ["Mo", "4c", 0.2203, 0.25, 0.4993], ["Mo", "4c", 0.4659, 0.25, 0.7924], ["O", "4c", 0.1354, 0.25, 0.3673], ["O", "4c", 0.3244, 0.25, 0.3926], ["O", "4c", 0.3648, 0.25, 0.6961], ["O", "4c", 0.4486, 0.25, 0.9913], ["O", "8d", 0.0306, 0.501, 0.7694], ["O", "8d", 0.204, 0.5111, 0.6103]], "relaxed_in": "r²SCAN+U (U = 2.5 eV on Fe and 2.7 eV on Mo)", "starting_structure": "a measured one from the Crystallography Open Database"}, "ground_state": {"method": "r²SCAN+U", "program": "dft", "energy_above_hull_meV_per_atom": 44, "magnetic_order": "antiferromagnetic"}, "notes_on_the_results": {"notes": ["It isn't an altermagnet, since an inversion takes one spin's atoms to the other's, which makes the two spins' bands the same at every k-point. Of the orders that were searched, the best altermagnet lies 1 meV per Fe higher. That compares the best order of each sort on the structure and k-points of the search's rougher runs, and so leaves out what each gains by relaxing."]}}